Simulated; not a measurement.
{"formula": "CaCl2", "space_group": "Pnnm", "property": "relaxed structure and ground state", "method": {"name": "PBE+D3", "program": "dft", "in_general": "The crystal is relaxed with density functional theory in a plane-wave PAW code, using PBE+D3, with spin. That is PBE, a GGA functional, with the D3(BJ) correction for dispersion forces. DFT starts from a learned potential's guess (PET-MAD or PET-OMat) where that lies near the starting structure, and from the starting structure too where the guess goes far. A few collinear magnetic orders are tried wherever a moment survives, and the relaxation keeps the starting symmetry unless such an order lowers it. All this is at 0 K, for perfectly ordered crystals, without zero-point energy, spin–orbit coupling or a Hubbard U."}, "values": {"volume_Å3_per_atom": 27.33, "density_g_per_cm3": 2.25, "formation_energy_eV_per_atom": -2.57, "band_gap_eV": 5.48, "least_direct_gap_eV": 5.48, "magnetic_order": "none"}, "structure": {"cell": {"a": 6.148, "b": 6.453, "c": 4.133}, "sites": [["Ca", "2a", 0, 0, 0], ["Cl", "4g", 0.2609, 0.3428, 0]], "relaxed_in": "PBE+D3", "starting_structure": "a measured one from the Crystallography Open Database", "before_relaxation": {"space_group": "Pnnm", "cell": {"a": 6.24, "b": 6.43, "c": 4.2}, "sites": [["Ca", "2a", 0, 0, 0], ["Cl", "4g", 0.275, 0.325, 0]]}}, "measured": ["Measured at an unlisted temperature: a = 6.240 Å, b = 6.430 Å and c = 4.200 Å (Zeitschrift für Kristallographie 90, 374, 1935; COD 1011280). Cells that old were often given in kX units, and so may be 0.2% too short. The relaxed volume is 2.7% smaller. In the measured cell, the relaxed fractional coordinates put every atom within 0.15 Å of its measured place."], "notes_on_the_results": {"notes": ["Relaxed CaCl₂: space group Pnnm, 6 atoms in the primitive cell, 27.33 Å³ per atom, 2.25 g/cm³", "Neighbours: Ca has 6 Cl at 2.73 Å [CaCl₆ octahedron, angles 82 to 98°]. Cl has 3 Ca at 2.73 Å.", "Formation energy: −2.570 eV per atom, from fcc Ca (space group Fm-3m) and Cl₂ molecules.", "Magnetism: no moments survive from a start with parallel spins.", "Band gap (PBE+D3): 5.48 eV, direct, at Γ."]}, "run_times": {"this_calculation": ["PBE+D3 single point, 2 runs (6 atoms): 3 s (54 k-points, spin-polarised) and 4 s (240 k-points) on 4 vCPUs.", "PBE+D3 relaxation (6 atoms, 54 k-points, 5 steps): 6 s on 4 vCPUs (Intel Xeon).", "PBE+D3 single point with band energies, 2 runs (6 atoms, 54 k-points): 5 s (bands at 11 k-points) and 7 s (bands at 87 k-points) on 4 vCPUs (Intel Xeon).", "s-dftd3, D3 dispersion energies at several volumes (6 atoms): 1 s on 4 vCPUs (AMD EPYC).", "Together these used 1.7 vCPU-minutes."]}}